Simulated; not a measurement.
{"material": "amorphous Ti₀.₇Hf₀.₃O₂ on InP", "family": "amorphous insulators on silicon, germanium and other cubic channels", "design": {"channel": "InP", "host": "Ti", "guest": "Hf", "share": 0.3, "nitrogen": 0}, "what": "one cell of amorphous Ti₀.₇Hf₀.₃O₂", "formula": "Hf10Ti24O68", "method": "Quenched from the melt with the learned potential PET-MAD, which also gave the vibrations, and relaxed with its cell in r²SCAN (our DFT code). The gap with vibrations is from one snapshot, so its difference from the gap at rest is noisy. A gap is at Γ. It passes over one filled level for every 20 anions, and up to as many empty ones that are spread over fewer than ten atoms. The number of empty levels that are passed over is 1 in r²SCAN, 1 in HSE06, and in dielectric-dependent PBE0 1 at rest and 3 in the snapshot. So those four gaps may not all end on the same level. With 1 empty level passed over in each, and the same filled ones, the gaps would be 3.46, 4.64, 5.19 and 4.90 eV. Our DFT code is version 0.2.0, and VASP is version 6.6.1, in our patched build r10. PET-MAD gives forces in two ways, as the gradient of its energy and by a quicker direct prediction, which needn't agree with it. This cell was quenched with the gradient, and the glasses in the method's own check against measurements with the direct forces. The optical permittivity is from r²SCAN in VASP.", "check_against_measurements": {"summary": "This method failed its check, against internal photoemission from one group on 12 channels and photoemission from seven groups on silicon. Between channels, a change in the insulator's conduction edge over the channel's valence edge was 0.68 eV off (root mean square), where 0.5 was allowed and predicting no change gives 0.70. A change of insulator was 0.69 eV off for electrons, against 0.64, and 0.87 for holes, against 0.92. Without silica, both were about twice as far off as predicting no change. Against internal photoemission, the conduction edges of insulators other than silica lay 0.5 eV too low on silicon, on average, and 0.5 eV too high on germanium. Barriers for holes were 0.7 eV too high on average, and Al₂O₃'s and HfO₂'s on silicon 0.9 to 2.3 eV too high. Nine of the alloy channels weren't compared, SiGe among them. The channel's gap, which the barrier for electrons subtracts, is unchecked, as are the density, the permittivity and the bonds.", "properties": {}}, "caveats": ["By our own rule, a cell is partly crystallised if its cations' strongest Bragg peak is over half a perfect crystal's. Glassy ones have 0.15 to 0.4 of it, and some lie between.", "The hybrid's gaps of these glasses can miss those of real films by about 2 eV either way. Silica's is 9.9 eV against a measured 8.9 (Afanas'ev and Stesmans, 2000)."], "quench_ps": 14.1, "partly_crystallised": false, "density_g_cm3": 4.922, "optical_permittivity_zz": 4.41, "gap_ev": {"r2scan": 3.462, "hse06": 4.639, "dielectric_dependent_pbe0": 5.187, "dielectric_dependent_pbe0_with_vibrations": 5.024}, "cations": {"Hf": {"anions_around": 6.4, "median_bond_angstrom": 2.091}, "Ti": {"anions_around": 5.25, "median_bond_angstrom": 1.907}}, "largest_force_left_ev_angstrom": 0.039, "structure_from_learned_potential": {"lattice_angstrom": [[11.109, 0.0, 0.0], [0.0, 11.109, 0.0], [0.0, 0.0, 11.109]], "sites_fractional": [["O", 0.1715, 0.7261, 0.9798], ["Hf", 0.0874, 0.0913, 0.2643], ["Ti", 0.2334, 0.278, 0.3883], ["Ti", 0.7685, 0.2548, 0.8438], ["O", 0.6154, 0.696, 0.246], ["O", 0.1424, 0.4485, 0.7844], ["O", 0.9434, 0.7949, 0.925], ["Ti", 0.4319, 0.5094, 0.0417], ["Hf", 0.5283, 0.852, 0.9008], ["Ti", 0.4838, 0.892, 0.6035], ["O", 0.3866, 0.2078, 0.0126], ["O", 0.2063, 0.2463, 0.211], ["Ti", 0.9937, 0.1574, 0.956], ["Ti", 0.2395, 0.8364, 0.109], ["O", 0.1416, 0.5944, 0.5061], ["O", 0.6584, 0.7132, 0.8103], ["O", 0.4515, 0.4014, 0.1704], ["O", 0.9839, 0.9649, 0.339], ["Ti", 0.1798, 0.4749, 0.6204], ["O", 0.885, 0.7035, 0.1368], ["Ti", 0.8964, 0.8931, 0.4499], ["Hf", 0.3317, 0.941, 0.3841], ["O", 0.8346, 0.8884, 0.7351], ["O", 0.6294, 0.1786, 0.1288], ["O", 0.5184, 0.945, 0.2149], ["O", 0.5658, 0.2676, 0.6189], ["O", 0.5974, 0.9919, 0.6462], ["O", 0.7693, 0.4191, 0.7755], ["O", 0.3842, 0.5939, 0.8849], ["Ti", 0.5432, 0.1657, 0.9937], ["O", 0.5156, 0.7124, 0.5841], ["O", 0.7844, 0.1435, 0.73], ["Ti", 0.967, 0.2922, 0.5201], ["O", 0.5069, 0.8654, 0.4254], ["O", 0.2667, 0.453, 0.0086], ["O", 0.4254, 0.8186, 0.7568], ["O", 0.9618, 0.732, 0.4785], ["Ti", 0.7891, 0.1408, 0.1471], ["O", 0.6177, 0.7763, 0.0394], ["O", 0.2245, 0.6436, 0.7181], ["O", 0.6126, 0.0932, 0.4081], ["O", 0.1732, 0.3379, 0.5353], ["Ti", 0.428, 0.4541, 0.3255], ["O", 0.5497, 0.5042, 0.7135], ["O", 0.1415, 0.2271, 0.969], ["O", 0.2558, 0.117, 0.3943], ["Hf", 0.6819, 0.1391, 0.5672], ["O", 0.2587, 0.4655, 0.3195], ["O", 0.4095, 0.6324, 0.1278], ["Hf", 0.2418, 0.6501, 0.348], ["O", 0.9832, 0.1076, 0.1165], ["O", 0.9364, 0.3056, 0.8801], ["Ti", 0.6418, 0.9588, 0.3295], ["O", 0.8128, 0.1526, 0.9762], ["O", 0.3995, 0.3259, 0.432], ["O", 0.1476, 0.8533, 0.7544], ["O", 0.9772, 0.442, 0.6269], ["O", 0.5611, 0.0198, 0.9201], ["O", 0.0506, 0.2337, 0.3795], ["Ti", 0.2558, 0.2892, 0.061], ["O", 0.8139, 0.5872, 0.9181], ["O", 0.2129, 0.9635, 0.2344], ["O", 0.1656, 0.9503, 0.0176], ["O", 0.7655, 0.0023, 0.2278], ["O", 0.0028, 0.0343, 0.8454], ["Ti", 0.0267, 0.6406, 0.0947], ["Ti", 0.8853, 0.424, 0.2545], ["Ti", 0.5017, 0.4018, 0.5704], ["Ti", 0.2068, 0.5727, 0.8885], ["O", 0.571, 0.4799, 0.4425], ["O", 0.9255, 0.4627, 0.4101], ["Hf", 0.7263, 0.635, 0.0979], ["Ti", 0.6634, 0.5404, 0.8359], ["O", 0.942, 0.6523, 0.7057], ["Hf", 0.4121, 0.634, 0.7102], ["O", 0.1412, 0.7082, 0.2033], ["Hf", 0.9483, 0.4748, 0.8119], ["O", 0.751, 0.4974, 0.207], ["O", 0.3942, 0.8443, 0.028], ["Hf", 0.6063, 0.679, 0.4328], ["O", 0.6135, 0.2759, 0.8945], ["O", 0.0181, 0.9235, 0.5794], ["Ti", 0.9056, 0.5807, 0.5296], ["O", 0.0453, 0.5531, 0.9466], ["O", 0.8272, 0.0219, 0.5339], ["O", 0.2261, 0.8041, 0.4602], ["O", 0.8131, 0.2625, 0.5092], ["O", 0.7521, 0.6104, 0.5242], ["O", 0.8484, 0.2679, 0.2292], ["Ti", 0.494, 0.7903, 0.1674], ["O", 0.7366, 0.8325, 0.4097], ["O", 0.3553, 0.9745, 0.5607], ["O", 0.0025, 0.1735, 0.6305], ["Ti", 0.8382, 0.7511, 0.805], ["Ti", 0.9296, 0.0343, 0.6737], ["Hf", 0.1116, 0.7659, 0.5999], ["O", 0.0068, 0.4947, 0.1677], ["O", 0.3504, 0.4813, 0.6137], ["O", 0.343, 0.7958, 0.2566], ["O", 0.5985, 0.5258, 0.9874], ["O", 0.418, 0.6184, 0.377], ["Ti", 0.0824, 0.8788, 0.8948]]}, "structure_after_r2scan": {"lattice_angstrom": [[10.991, -0.089, 0.349], [-0.089, 11.045, -0.304], [0.349, -0.304, 11.196]], "sites_fractional": [["O", 0.1872, 0.6934, 0.0194], ["Hf", 0.0818, 0.0728, 0.2344], ["Ti", 0.2488, 0.2575, 0.3747], ["Ti", 0.7576, 0.2632, 0.849], ["O", 0.6293, 0.7192, 0.2513], ["O", 0.1367, 0.4455, 0.7783], ["O", 0.9031, 0.8285, 0.9371], ["Ti", 0.4362, 0.5058, 0.02], ["Hf", 0.5135, 0.8339, 0.9105], ["Ti", 0.4883, 0.8992, 0.6117], ["O", 0.3677, 0.168, 0.9921], ["O", 0.2222, 0.2197, 0.2049], ["Ti", 0.9826, 0.1905, 0.9644], ["Ti", 0.2289, 0.8244, 0.1358], ["O", 0.1388, 0.5952, 0.5214], ["O", 0.6537, 0.7202, 0.8071], ["O", 0.4218, 0.3755, 0.1221], ["O", 0.9771, 0.9565, 0.3246], ["Ti", 0.1833, 0.4727, 0.6197], ["O", 0.8942, 0.691, 0.1316], ["Ti", 0.9124, 0.892, 0.454], ["Hf", 0.3501, 0.9393, 0.3931], ["O", 0.8397, 0.897, 0.7305], ["O", 0.6021, 0.1689, 0.1328], ["O", 0.5035, 0.9391, 0.242], ["O", 0.5663, 0.2766, 0.5778], ["O", 0.6028, 0.0064, 0.6419], ["O", 0.7665, 0.4179, 0.7674], ["O", 0.3999, 0.6158, 0.8887], ["Ti", 0.5333, 0.151, 0.991], ["O", 0.5211, 0.7151, 0.5846], ["O", 0.7833, 0.1541, 0.73], ["Ti", 0.9884, 0.2813, 0.5208], ["O", 0.5206, 0.8611, 0.4363], ["O", 0.2743, 0.4473, 0.9791], ["O", 0.4237, 0.8246, 0.761], ["O", 0.9787, 0.738, 0.486], ["Ti", 0.7644, 0.1387, 0.1464], ["O", 0.6088, 0.7638, 0.0408], ["O", 0.2279, 0.6451, 0.7296], ["O", 0.6527, 0.0835, 0.3995], ["O", 0.178, 0.3405, 0.5172], ["Ti", 0.41, 0.4704, 0.2834], ["O", 0.5522, 0.5064, 0.7008], ["O", 0.1329, 0.2482, 0.9843], ["O", 0.3106, 0.1218, 0.4029], ["Hf", 0.6929, 0.1475, 0.563], ["O", 0.2484, 0.4748, 0.2901], ["O", 0.4402, 0.6022, 0.1492], ["Hf", 0.232, 0.6534, 0.3656], ["O", 0.9637, 0.1164, 0.1103], ["O", 0.922, 0.3277, 0.89], ["Ti", 0.6571, 0.9412, 0.3238], ["O", 0.7955, 0.1711, 0.9825], ["O", 0.4076, 0.3477, 0.3937], ["O", 0.1213, 0.8497, 0.7933], ["O", 0.979, 0.4446, 0.6181], ["O", 0.5655, 0.0002, 0.9258], ["O", 0.0677, 0.1997, 0.3768], ["Ti", 0.2723, 0.2836, 0.06], ["O", 0.811, 0.5999, 0.9046], ["O", 0.2208, 0.9598, 0.2575], ["O", 0.1249, 0.9324, 0.0645], ["O", 0.7531, 0.983, 0.1923], ["O", 0.9986, 0.0598, 0.8532], ["Ti", 0.0357, 0.6167, 0.1112], ["Ti", 0.8605, 0.4241, 0.25], ["Ti", 0.505, 0.4095, 0.5299], ["Ti", 0.207, 0.5713, 0.8927], ["O", 0.602, 0.4958, 0.4309], ["O", 0.9136, 0.4847, 0.3941], ["Hf", 0.731, 0.6363, 0.0854], ["Ti", 0.6597, 0.5419, 0.8164], ["O", 0.9512, 0.6633, 0.7099], ["Hf", 0.4163, 0.6357, 0.708], ["O", 0.1253, 0.7032, 0.2332], ["Hf", 0.9456, 0.4848, 0.8055], ["O", 0.735, 0.4957, 0.1851], ["O", 0.3845, 0.8358, 0.0504], ["Hf", 0.6249, 0.6824, 0.4373], ["O", 0.5951, 0.2654, 0.8914], ["O", 0.0373, 0.934, 0.5884], ["Ti", 0.9142, 0.5847, 0.5288], ["O", 0.0383, 0.5637, 0.9433], ["O", 0.8456, 0.027, 0.5392], ["O", 0.2363, 0.8043, 0.4828], ["O", 0.8317, 0.2641, 0.5075], ["O", 0.7621, 0.6307, 0.5439], ["O", 0.8197, 0.2661, 0.2419], ["Ti", 0.4936, 0.7829, 0.1789], ["O", 0.7572, 0.8334, 0.411], ["O", 0.3632, 0.9803, 0.57], ["O", 0.014, 0.1853, 0.6399], ["Ti", 0.8302, 0.7638, 0.8038], ["Ti", 0.9352, 0.0423, 0.6767], ["Hf", 0.1111, 0.7712, 0.6238], ["O", 0.9984, 0.4641, 0.1581], ["O", 0.3548, 0.4832, 0.605], ["O", 0.3369, 0.7793, 0.266], ["O", 0.603, 0.5147, 0.9703], ["O", 0.4107, 0.6091, 0.383], ["Ti", 0.0431, 0.9138, 0.9211]]}, "run_times": ["r²SCAN and HSE06 on the channel's crystal in our DFT code (8 atoms): 28 s on 16 vCPUs (AMD EPYC).", "melt and quench of the insulator on the channel with PET-MAD, 10 runs (241 atoms): 702 to 1,224 s each on 16 vCPUs (AMD EPYC, Intel Xeon).", "r²SCAN relaxation of the stack in our DFT code, 10 runs (241 atoms): 287 to 960 s each on 16 vCPUs (AMD EPYC, Intel Xeon).", "melt, quench and vibrations of the glass with PET-MAD, on its energy's gradient, 6 runs (102 atoms): 4,078 to 4,319 s each on 4 vCPUs (AMD EPYC).", "r²SCAN relaxation of the glass in our DFT code, 6 runs (102 atoms): 180 to 432 s each on 16 vCPUs (AMD EPYC).", "levels of the glass in our DFT code, once with HSE06 and twice with dielectric-dependent PBE0, 6 runs (102 atoms): 377 to 1,117 s each on 16 vCPUs (AMD EPYC, Intel Xeon)."]}